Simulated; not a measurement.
{"material": "amorphous Al₅₀Si₅₀ oxynitride with 9% N", "family": "silicate glasses and oxynitrides", "design": {"base": "Si", "second": "Al", "second_percent": 50, "third": null, "third_percent": 0, "fourth": null, "fourth_percent": 0, "nitrogen": 9}, "nominal_atomic_percent": {"Al": 18.69, "N": 5.64, "O": 56.98, "Si": 18.69}, "method": "The learned potential PET-MAD-S 1.6 cooled 6 melts of about 100 atoms (starting temperature 3700 to 4400 K) at 81 to 96 K/ps, with its pressure corrected to DFT's, to 45% of their starting temperature, and then to 300 K in a few ps. r²SCAN+rVV10 then relaxed each glass's atoms and volume at 0 K. Springs kept the hot anions from pairing. So fast a quench leaves more disorder than a real glass has, and the composition may really crystallise or unmix. VASP then calculated the cells in r²SCAN+rVV10 at one k-point, without spin. A cell counts as relaxed if no force is over 0.15 eV/Å. A learned potential proposes how the ions follow a strain or a field, and directions in which it slides are pinned. That can leave one cell's modulus a fifth too high. The moduli are Voigt's averages, an upper bound. Neighbours are counted within 1.32 times the cation's usual distance to its three nearest anions, and their means are over the cations. The mean bond length averages each kind of bond's median. The formation energy is from the elements' crystals and molecules, whose runs had their own cutoff and k-meshes, with no correction. The electrons' responses are plain r²SCAN's. The spectrum is of independent electrons on a finer mesh, with the empty bands raised by HSE06's shift. Tauc's line is fitted where α is 30,000 to 200,000 per cm, and no gap is given where it ends well below the cells' lowest transitions. The index is at 633 nm, from ε∞ in a finite field, with that spectrum's dispersion.", "check_against_measurements": {"summary": "Against measurements on dense films and bulk glasses of oxides and oxynitrides, this method's mean error, and its root-mean-square error in a change, were: density 1% low and 5% (45 cases); Young's modulus 18% low and 21% (29 cases); index 1% high and 3% (34 cases); dielectric constant κ 3% low and 37% (76 cases); Tauc gap 13% low and 23% (31 cases, and 1 with no value). Over amorphous materials of all sorts, they were 1% high and 2% for 50 bond lengths, and 1% high and 13% for 53 coordination numbers. No formation energy or thermal conductivity was compared.", "properties": {"density": {"bar": "met", "least_change_taken_as_resolved": "12%"}, "Young's modulus": {"bar": "missed, with an error in a change of 21% (23% among films), against a bar of 11% and 64% for predicting no change", "least_change_taken_as_resolved": "26%"}, "refractive index": {"bar": "missed, with an error in a change of 4.1% among films, against a bar of 3.5% and 19% for predicting no change", "least_change_taken_as_resolved": "7%"}, "dielectric constant κ": {"bar": "missed, with an error in a change of 37% (45% among films), against a bar of 15% and 90% for predicting no change", "least_change_taken_as_resolved": "45%"}, "Tauc gap": {"bar": "missed, with an error in a change of 23%, against a bar of 9% and 39% for predicting no change", "least_change_taken_as_resolved": "26%"}, "mean bond length": {"bar": "missed, with an error in a change of 2.7% among films, against a bar of 2% and 22% for predicting no change", "least_change_taken_as_resolved": "4%"}, "mean coordination number": {"bar": "missed, with an error in a change of 13% (15% among films), against a bar of 10% and 69% for predicting no change", "least_change_taken_as_resolved": "17%"}}}, "density_g_per_cm3": {"mean": 2.77, "standard_error": 0.053, "cells": 6}, "youngs_modulus_gpa": {"mean": 116.197, "standard_error": 6.302, "cells": 5}, "refractive_index": {"mean": 1.631, "standard_error": 0.013, "cells": 4}, "static_dielectric_constant": {"mean": 6.626, "standard_error": 0.319, "cells": 4}, "tauc_gap_ev": {"mean": 5.954, "standard_error": 0.087, "cells": 4}, "mean_coordination": {"mean": 4.232, "standard_error": 0.024, "cells": 6}, "mean_bond_length_angstrom": {"mean": 1.734, "standard_error": 0.003, "cells": 6}, "formation_energy_ev_per_atom": {"mean": -2.85, "standard_error": 0.011, "cells": 6}, "reuss_lower_bound_on_youngs_modulus_gpa": 94.815, "neighbours": {"Al": {"N": {"number": 0.42, "median_distance_angstrom": 1.871}, "O": {"number": 3.982, "median_distance_angstrom": 1.815}}, "N": {"Al": {"number": 1.382, "median_distance_angstrom": 1.871}, "Si": {"number": 1.794, "median_distance_angstrom": 1.711}}, "O": {"Al": {"number": 1.308, "median_distance_angstrom": 1.815}, "Si": {"number": 1.155, "median_distance_angstrom": 1.631}}, "Si": {"N": {"number": 0.545, "median_distance_angstrom": 1.711}, "O": {"number": 3.518, "median_distance_angstrom": 1.631}}}, "spectrum": {"note": "Near and below the gap it includes the defect states that so fast a quench leaves.", "photon_energy_ev": [5.0, 5.5, 6.0, 6.5, 7.0, 7.5, 8.0, 8.5, 9.0], "epsilon_2": [0.002, 0.019, 0.05, 0.103, 0.21, 0.37, 0.612, 0.889, 1.178]}, "notes_on_the_results": {"remarks": ["Cell 2 gave no elastic constants. They came out unstable, which this method's noise can cause.", "HSE06's highest filled and lowest empty levels at Γ, which may be a defect's, lie 5.19, 5.21, 5.08, 4.71 eV apart in the cells. It puts the six levels on each side of the gap 1.07 eV further apart, on average, than r²SCAN does.", "Tauc's line is fitted to the cells' mean r²SCAN spectrum of independent electrons, raised by that much, where α is 30,000 to 200,000 cm⁻¹. α first reaches 10,000 cm⁻¹ at 6.25 eV and 100,000 cm⁻¹ at 7.75 eV.", "The cells' own indices are 1.642, 1.661, 1.606, 1.613, and those cells' mean density is 2.797 g/cm³."]}, "run_times": ["melt and quench on the learned potential PET-MAD-S 1.6 (with VASP's single points, to correct its pressure), 6 runs (99 to 104 atoms): 5,525 to 5,750 s each on 4 vCPUs (AMD EPYC).", "r²SCAN+rVV10 relaxation in VASP, 6 runs (99 to 104 atoms): 172 to 559 s each on 16 vCPUs (AMD EPYC, Intel Xeon).", "r²SCAN response to a field in VASP, 4 runs (99 atoms): 807 to 1,143 s each on 16 vCPUs (AMD EPYC, Intel Xeon).", "r²SCAN+rVV10 force constants in VASP, 4 runs (99 atoms): 374 to 587 s each on 16 vCPUs (AMD EPYC, Intel Xeon).", "r²SCAN+rVV10 elastic constants in VASP, 5 runs (99 to 104 atoms): 671 to 891 s each on 16 vCPUs (AMD EPYC).", "HSE06 levels in VASP, 4 runs (99 atoms): 100 to 137 s each on 16 vCPUs (AMD EPYC, Intel Xeon).", "r²SCAN optical spectrum in VASP, 4 runs (99 atoms): 288 to 510 s each on 16 vCPUs (AMD EPYC, Intel Xeon).", "r²SCAN+rVV10 elastic constants in VASP, with no result: 556 s on 16 vCPUs (Intel Xeon).", "r²SCAN response to a field in VASP (again, by damped steps, as the Born charges had missed their sum rule) (99 atoms): 2,735 s on 16 vCPUs (AMD EPYC)."]}